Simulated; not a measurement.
{"formula": "Ba2InGe3", "space_group": "Cm", "property": "orbital make-up of the electronic states", "method": {"name": "r²SCAN, with Löwdin's projections of the states", "program": "our DFT code", "known_error": "In our tests on 61 crystals, our DFT code and VASP agreed within 0.05 eV on a centre and 1 point on a share nine times in ten, but another choice of orbitals often changes a share by 10 to 60% of itself, and typically moves a centre by 0.1 eV, or by 0.3 for an early metal's d and 0.7 for a metal's p."}, "notes": ["Our DFT code projects the states on free atoms' orbitals, made orthogonal by Löwdin's method, and our own script averages over energy, so counts and shares are approximate.", "A shell's centre is the mean energy of the middle 80% of its filled states, over all its element's atoms, and its marks are the means around their 10% and 90% points. Its count includes its share of the bonds, so a formally empty shell has one too.", "Energies are from the Fermi level, and states are counted down to −17 eV. A shell may have gaps between its marks, so its centre is a mean and needn't be a level. Weight in a distant band can pull a mark far out, and the centre too.", "Densities of states are of both spins, and are converged to about 5%, except beside narrow peaks and in dips. Those at the Fermi level are averaged over about 0.1 eV, so beside a steep edge they take in its tail.", "The rest of the states lies in shells that aren't named, such as most elements' outer s, or in no orbital, as between the atoms. Most metals' empty p shells aren't projected on, so their neighbours' counts and shares take in part of that weight.", "The empty d shell of Ba is projected on for the shares, and not for the counts.", "The d shell of Ba is wide enough to take in part of the neighbours' states, so its weight at the Fermi level can be too high.", "These states are calculated without spin–orbit coupling, which would split Ba 5p and In 5p."], "values": {"filled_shells": {"Ba 5p": {"electrons_per_atom": 5.9, "centre_eV": -13.85, "lower_mark_eV": -14.1, "upper_mark_eV": -13.3}, "In 5s": {"electrons_per_atom": 1.3, "centre_eV": -5.72, "lower_mark_eV": -9.3, "upper_mark_eV": -2.5}, "In 5p": {"electrons_per_atom": 2.4, "centre_eV": -2.69, "lower_mark_eV": -9.8, "upper_mark_eV": -0.4}, "Ge 4s": {"electrons_per_atom": 1.5, "centre_eV": -8.41, "lower_mark_eV": -10.6, "upper_mark_eV": -4.3}, "Ge 4p": {"electrons_per_atom": 3.1, "centre_eV": -2.62, "lower_mark_eV": -7.4, "upper_mark_eV": -0.8}}, "states_at_the_fermi_level_per_eV_per_atom": 0.43, "mean_states_per_eV_per_atom_in_ranges_from_the_fermi_level": {"−1.5 to 0 eV": 0.44, "−0.3 to 0 eV": 0.43, "0 to 0.3 eV": 0.4, "0 to 1.5 eV": 0.35}, "shares_at_the_fermi_level_percent": {"Ba 5d": 38, "Ge 4p": 30, "In 5p": 18, "Ge 4s": 3, "In 5s": 2, "the rest": 8}, "states_at_the_fermi_level_per_eV_per_atom_of_its_element": {"Ba 5d": 0.49, "In 5s": 0.061, "In 5p": 0.47, "Ge 4s": 0.028, "Ge 4p": 0.25}}, "structure": {"cell": {"a": 13.092, "b": 4.418, "c": 7.625, "beta": 125.69}, "sites": [["Ba", "2a", 0, 0, 0], ["Ba", "2a", 0.4973, 0, 0.5056], ["In", "2a", 0.2195, 0, 0.5562], ["Ge", "2a", 0.2935, 0, 0.9754], ["Ge", "2a", 0.7126, 0, 0.0528], ["Ge", "2a", 0.7888, 0, 0.4482]], "relaxed_in": "r²SCAN", "starting_structure": "a calculated one from the Alexandria database"}, "ground_state": {"method": "r²SCAN", "program": "our DFT code", "energy_above_hull_meV_per_atom": 51, "magnetic_order": "none"}, "notes_on_the_results": {"notes": ["Within 1.5 eV of the Fermi level the density of states, per eV and atom and averaged over about 0.1 eV, is highest (0.76) at −1.10 eV. Within 1.5 eV of the Fermi level it is lowest (0.18) at +0.60 eV."]}, "run_times": {"this_property": ["Our DFT code, r²SCAN single point with density of states, 2 runs (6 atoms, 9×9×9 k-mesh, 17×17×17 k-mesh for the density of states): 2.0 to 2.2 min each on 16 vCPUs (AMD EPYC).", "Of these, the runs added for the analysis of the shells (methods run: r²SCAN) used 35 vCPU-minutes.", "Of these, the runs added for the analysis of the Fermi level (methods run: r²SCAN) used 32 vCPU-minutes.", "A calculation may also rest on runs that weren't added for it."]}}